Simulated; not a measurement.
{"material": "amorphous Si₈₁La₁₉ oxide", "family": "silicate glasses and oxynitrides", "design": {"base": "Si", "second": "La", "second_percent": 19, "third": null, "third_percent": 0, "fourth": null, "fourth_percent": 0, "nitrogen": 0}, "nominal_atomic_percent": {"La": 6.54, "O": 65.58, "Si": 27.88}, "method": "One cell of this glass, which learned potentials quenched from the melt and DFT then relaxed. One cell's values scatter about the glass's. Springs kept the hot anions from pairing. So fast a quench leaves more disorder than a real glass has, and the composition may really crystallise or unmix. VASP then calculated the cells in r²SCAN+rVV10 at one k-point, without spin. A learned potential proposes how the ions follow a strain or a field, and directions in which it slides are pinned. That can leave one cell's modulus a fifth too high. The moduli are Voigt's averages, an upper bound. Neighbours are counted within 1.32 times the cation's usual distance to its three nearest anions, and their means are over the cations. The mean bond length averages each kind of bond's median. The formation energy is from the elements' crystals and molecules, with no correction. The electrons' responses are plain r²SCAN's. The spectrum is of independent electrons on a finer mesh, with the empty bands raised by HSE06's shift. Tauc's line is fitted where α is 30,000 to 200,000 per cm, and no gap is given where it ends well below the cells' lowest transitions. The index is at 633 nm, from ε∞ in a finite field, with that spectrum's dispersion.", "check_against_measurements": {"summary": "Against measurements on dense films and bulk glasses of oxides and oxynitrides, this method's mean error, and its root-mean-square error in a change, were: density 1% low and 5% (45 cases); Young's modulus 18% low and 21% (29 cases); index 1% high and 3% (34 cases); dielectric constant κ 3% low and 37% (76 cases); Tauc gap 13% low and 23% (31 cases, and 1 with no value). Over amorphous materials of all sorts, they were 1% high and 2% for 50 bond lengths, and 1% high and 13% for 53 coordination numbers. No formation energy or thermal conductivity was compared.", "properties": {"density": {"bar": "met", "least_change_taken_as_resolved": "12%"}, "Young's modulus": {"bar": "missed, with an error in a change of 21% (23% among films), against a bar of 11% and 64% for predicting no change", "least_change_taken_as_resolved": "26%"}, "refractive index": {"bar": "missed, with an error in a change of 4.1% among films, against a bar of 3.5% and 19% for predicting no change", "least_change_taken_as_resolved": "7%"}, "dielectric constant κ": {"bar": "missed, with an error in a change of 37% (45% among films), against a bar of 15% and 90% for predicting no change", "least_change_taken_as_resolved": "57%"}, "Tauc gap": {"bar": "missed, with an error in a change of 23%, against a bar of 9% and 39% for predicting no change", "least_change_taken_as_resolved": "26%"}, "mean bond length": {"bar": "missed, with an error in a change of 2.7% among films, against a bar of 2% and 22% for predicting no change", "least_change_taken_as_resolved": "4%"}, "mean coordination number": {"bar": "missed, with an error in a change of 13% (15% among films), against a bar of 10% and 69% for predicting no change", "least_change_taken_as_resolved": "17%"}}}, "atoms_in_the_cell": {"La": 6, "O": 65, "Si": 28}, "density_g_per_cm3": 3.056, "youngs_modulus_gpa": 77.741, "mean_coordination": 4.5, "mean_bond_length_angstrom": 1.848, "formation_energy_ev_per_atom": -3.115, "static_dielectric_constant": 5.822, "refractive_index": 1.58, "tauc_gap_ev": 6.45, "bulk_modulus_gpa": 52.635, "shear_modulus_gpa": 31.001, "electronic_dielectric_constant": 2.468, "hse06_gap_between_levels_at_gamma_ev": 6.289, "failures": [], "structure_from_the_learned_potential": {"cubic_cell_side_angstrom": 11.301, "positions_angstrom": {"La": [[5.136, 1.996, 7.337], [4.85, 7.81, 10.134], [7.092, 4.91, 7.194], [4.232, 0.133, 10.583], [2.759, 3.387, 2.236], [2.001, 11.269, 4.092]], "O": [[4.556, 5.838, 4.2], [6.369, 1.092, 5.077], [6.866, 2.515, 0.469], [10.016, 7.604, 0.637], [11.012, 0.87, 10.437], [4.159, 5.87, 6.751], [8.745, 0.63, 6.106], [9.99, 0.78, 2.122], [3.554, 5.432, 1.462], [4.315, 8.97, 6.102], [4.682, 3.984, 8.375], [8.417, 10.353, 1.0], [0.242, 5.524, 0.529], [8.653, 9.977, 9.545], [1.116, 0.02, 8.494], [3.862, 9.497, 8.676], [1.824, 2.067, 6.655], [2.052, 9.886, 2.338], [6.641, 6.295, 9.065], [4.811, 10.589, 4.084], [8.579, 1.63, 10.179], [3.478, 6.294, 9.267], [5.824, 8.184, 4.11], [9.094, 7.641, 4.038], [6.07, 1.211, 2.565], [0.113, 7.178, 2.723], [9.524, 7.528, 9.358], [3.73, 9.16, 0.359], [9.68, 5.137, 4.326], [6.209, 10.221, 10.686], [7.151, 5.946, 4.533], [0.068, 8.38, 5.047], [10.604, 3.455, 10.245], [10.135, 2.556, 4.02], [8.705, 6.336, 6.483], [1.343, 7.995, 0.544], [1.771, 10.631, 11.096], [3.08, 11.133, 6.695], [9.144, 3.372, 6.197], [7.615, 8.159, 11.096], [7.399, 2.36, 7.56], [1.605, 3.284, 0.343], [5.467, 3.835, 5.736], [3.297, 1.361, 8.752], [6.001, 6.445, 2.173], [8.397, 5.7, 11.002], [3.843, 1.657, 3.993], [0.467, 10.834, 5.716], [11.153, 9.526, 9.856], [5.441, 3.82, 2.183], [1.042, 1.771, 2.928], [6.815, 9.998, 5.728], [2.136, 4.496, 7.706], [5.919, 1.494, 9.544], [2.853, 4.092, 5.208], [4.227, 1.921, 0.892], [5.719, 5.321, 11.244], [1.758, 8.889, 6.986], [10.282, 9.605, 2.855], [7.286, 3.851, 9.614], [10.052, 1.876, 8.115], [0.337, 4.014, 5.708], [10.602, 3.307, 1.57], [8.18, 10.932, 3.668], [10.358, 9.201, 7.406]], "Si": [[3.241, 9.527, 7.207], [0.148, 3.904, 0.291], [8.722, 6.331, 4.9], [10.568, 8.213, 3.651], [10.082, 1.999, 9.749], [7.004, 5.3, 10.273], [2.22, 0.862, 7.687], [0.616, 10.92, 9.994], [1.753, 3.685, 6.373], [9.892, 9.061, 8.954], [5.117, 5.28, 1.452], [7.126, 2.309, 10.184], [7.625, 11.299, 5.135], [10.193, 3.793, 5.032], [10.79, 2.087, 2.611], [5.903, 6.629, 3.764], [4.281, 4.877, 5.464], [2.207, 9.344, 0.851], [0.304, 9.373, 6.335], [3.597, 5.163, 8.171], [5.444, 9.416, 5.043], [9.185, 10.716, 2.387], [8.922, 7.213, 10.842], [5.66, 2.348, 1.488], [7.722, 9.801, 10.915], [0.164, 7.035, 1.098], [8.85, 1.979, 7.022], [5.226, 0.882, 3.899]]}}, "structure_relaxed_by_dft": {"cubic_cell_side_angstrom": 11.306, "positions_angstrom": {"La": [[5.133, 1.992, 7.352], [4.864, 7.826, 10.134], [7.098, 4.909, 7.189], [4.225, 0.127, 10.583], [2.771, 3.363, 2.209], [2.003, 11.273, 4.11]], "O": [[4.56, 5.822, 4.192], [6.375, 1.088, 5.096], [6.881, 2.507, 0.464], [10.011, 7.61, 0.642], [11.032, 0.891, 10.444], [4.168, 5.864, 6.749], [8.757, 0.619, 6.118], [9.981, 0.788, 2.112], [3.549, 5.429, 1.471], [4.334, 8.975, 6.117], [4.699, 3.986, 8.385], [8.4, 10.368, 0.998], [0.238, 5.534, 0.539], [8.645, 9.978, 9.544], [1.121, 0.008, 8.501], [3.861, 9.513, 8.687], [1.821, 2.072, 6.662], [2.046, 9.903, 2.346], [6.646, 6.297, 9.069], [4.833, 10.587, 4.083], [8.587, 1.624, 10.172], [3.499, 6.308, 9.269], [5.832, 8.171, 4.118], [9.092, 7.65, 4.041], [6.093, 1.219, 2.581], [0.106, 7.194, 2.73], [9.529, 7.529, 9.371], [3.728, 9.164, 0.361], [9.692, 5.141, 4.325], [6.201, 10.22, 10.679], [7.156, 5.931, 4.521], [0.061, 8.419, 5.044], [10.595, 3.474, 10.245], [10.161, 2.561, 4.017], [8.703, 6.335, 6.476], [1.331, 8.012, 0.55], [1.767, 10.636, 11.107], [3.091, 11.145, 6.699], [9.135, 3.364, 6.186], [7.611, 8.165, 11.103], [7.407, 2.354, 7.58], [1.604, 3.289, 0.319], [5.463, 3.817, 5.736], [3.29, 1.364, 8.756], [6.001, 6.448, 2.162], [8.383, 5.703, 11.024], [3.85, 1.653, 4.0], [0.476, 10.864, 5.747], [11.141, 9.541, 9.876], [5.451, 3.821, 2.177], [1.049, 1.76, 2.911], [6.831, 9.992, 5.739], [2.15, 4.498, 7.716], [5.917, 1.485, 9.555], [2.847, 4.088, 5.21], [4.252, 1.9, 0.898], [5.71, 5.314, 11.242], [1.766, 8.899, 6.982], [10.273, 9.614, 2.839], [7.288, 3.85, 9.616], [10.065, 1.885, 8.114], [0.326, 4.023, 5.734], [10.617, 3.31, 1.565], [8.18, 10.937, 3.671], [10.37, 9.209, 7.417]], "Si": [[3.249, 9.537, 7.209], [0.147, 3.916, 0.281], [8.723, 6.33, 4.89], [10.563, 8.232, 3.653], [10.091, 2.009, 9.75], [6.999, 5.297, 10.277], [2.211, 0.862, 7.689], [0.612, 10.93, 10.004], [1.751, 3.691, 6.381], [9.892, 9.064, 8.961], [5.115, 5.28, 1.447], [7.134, 2.306, 10.178], [7.635, 11.298, 5.143], [10.197, 3.795, 5.035], [10.797, 2.085, 2.603], [5.905, 6.618, 3.757], [4.28, 4.867, 5.461], [2.204, 9.354, 0.858], [0.306, 9.391, 6.346], [3.612, 5.166, 8.178], [5.46, 9.41, 5.048], [9.175, 10.728, 2.38], [8.917, 7.214, 10.852], [5.684, 2.346, 1.494], [7.717, 9.809, 10.917], [0.156, 7.047, 1.104], [8.855, 1.977, 7.027], [5.238, 0.879, 3.909]]}}, "run_times": ["melt and quench on the learned potential PET-MAD-S 1.6 (with VASP's single points, to correct its pressure), 6 runs (96 to 104 atoms): 3,174 to 5,737 s each on 4 vCPUs (AMD EPYC, Intel Xeon).", "r²SCAN+rVV10 relaxation in VASP, 6 runs (96 to 104 atoms): 253 to 920 s each on 16 vCPUs (AMD EPYC).", "r²SCAN response to a field in VASP, 4 runs (96 to 104 atoms): 1,295 to 2,227 s each on 16 vCPUs (AMD EPYC).", "r²SCAN response to a field in VASP (again, by damped steps, as the Born charges had missed their sum rule), 2 runs (99 atoms): 2,414 to 3,061 s each on 16 vCPUs (AMD EPYC).", "r²SCAN+rVV10 force constants in VASP, 4 runs (96 to 104 atoms): 592 to 886 s each on 16 vCPUs (AMD EPYC).", "r²SCAN+rVV10 elastic constants in VASP, 6 runs (96 to 104 atoms): 725 to 1,534 s each on 16 vCPUs (AMD EPYC, Intel Xeon).", "HSE06 levels in VASP, 4 runs (96 to 104 atoms): 158 to 246 s each on 16 vCPUs (AMD EPYC, Intel Xeon).", "r²SCAN optical spectrum in VASP, 4 runs (96 to 104 atoms): 501 to 967 s each on 16 vCPUs (AMD EPYC)."]}